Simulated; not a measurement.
{"material": "amorphous Al₅₂Hf₃₈Si₁₀ oxynitride with 50% N", "nominal_atomic_percent": {"Al": 21.74, "Hf": 15.89, "N": 29.1, "O": 29.1, "Si": 4.18}, "how_its_cells_were_made": "The learned potential PET-MAD-S 1.6 cooled 6 melts of about 100 atoms (starting temperature 4300 to 4400 K) at 94 to 98 K/ps, with its pressure corrected to DFT's, to 45% of their starting temperature, and then to 300 K in a few ps. VASP, in r²SCAN+rVV10 without spin, then relaxed each glass's atoms and volume at 0 K. Springs kept the hot anions from pairing. So fast a quench leaves more disorder than a real glass has, and the composition may really crystallise or unmix.", "cell": "Number 6 of 6. One cell's values scatter about the glass's.", "atoms_in_the_cell": {"Al": 21, "Hf": 16, "N": 29, "O": 28, "Si": 4}, "structure": {"method": "A learned potential's quench, last relaxed in r²SCAN+rVV10 by our DFT code.", "cubic_cell_side_angstrom": 10.413, "positions_angstrom": {"Al": [[2.23, 1.28, 3.85], [5.74, 9.8, 6.89], [1.89, 5.73, 5.45], [2.09, 6.85, 9.81], [1.57, 6.55, 2.34], [0.31, 2.9, 6.54], [8.86, 9.48, 10.21], [4.51, 6.87, 2.5], [2.42, 8.49, 4.37], [9.97, 4.87, 2.95], [4.45, 9.89, 2.48], [3.59, 3.87, 2.31], [6.58, 5.34, 9.53], [8.49, 2.74, 4.37], [9.79, 10.08, 4.09], [0.98, 4.09, 0.37], [5.16, 6.15, 5.4], [0.85, 5.29, 8.16], [5.35, 2.43, 3.88], [8.95, 3.0, 9.15], [8.32, 7.92, 7.61]], "Hf": [[5.82, 2.48, 7.58], [9.61, 1.72, 1.62], [3.31, 3.32, 5.93], [6.08, 8.61, 0.02], [1.51, 9.51, 1.66], [6.05, 1.33, 0.83], [9.27, 6.18, 10.14], [0.69, 0.78, 9.31], [0.82, 8.31, 7.41], [8.29, 5.14, 7.11], [9.9, 7.36, 4.65], [8.77, 0.26, 6.86], [3.65, 0.04, 9.02], [3.68, 3.35, 9.8], [6.91, 9.99, 3.99], [7.48, 7.26, 2.41]], "N": [[9.37, 9.34, 8.43], [5.17, 3.5, 1.19], [0.24, 5.47, 1.35], [10.14, 10.33, 0.71], [0.49, 6.97, 9.01], [8.59, 5.86, 3.69], [6.69, 5.21, 5.87], [5.69, 0.94, 2.86], [7.18, 3.71, 8.59], [0.9, 8.21, 3.2], [1.43, 4.43, 6.67], [9.45, 6.84, 6.6], [7.75, 2.41, 1.09], [1.67, 7.49, 5.73], [9.72, 4.62, 8.83], [7.67, 6.61, 8.71], [3.71, 8.35, 3.12], [10.4, 2.57, 0.04], [3.49, 2.79, 3.8], [8.45, 0.93, 4.66], [6.92, 3.61, 3.46], [8.58, 8.66, 3.61], [4.13, 0.76, 7.09], [1.79, 10.14, 7.7], [5.21, 8.9, 8.57], [9.82, 1.82, 7.85], [1.73, 1.91, 5.76], [5.89, 6.33, 3.64], [7.52, 5.25, 0.86]], "O": [[3.61, 5.25, 5.28], [5.46, 7.03, 1.0], [5.45, 9.77, 5.17], [2.12, 4.96, 9.55], [5.02, 1.73, 9.47], [5.4, 2.72, 5.63], [10.14, 9.46, 5.73], [9.74, 3.15, 3.14], [9.16, 3.57, 5.8], [8.29, 7.96, 0.57], [2.44, 3.39, 1.09], [2.1, 9.85, 10.16], [7.4, 8.99, 6.58], [2.45, 1.88, 9.31], [4.11, 3.62, 7.83], [2.59, 10.18, 4.93], [4.8, 7.36, 6.55], [2.11, 7.55, 0.95], [4.7, 10.0, 0.6], [6.31, 8.95, 2.3], [0.53, 0.7, 3.18], [0.88, 5.59, 3.94], [5.0, 6.01, 8.98], [7.29, 10.29, 10.37], [2.88, 0.42, 2.37], [2.95, 7.51, 8.45], [3.21, 5.62, 2.42], [6.89, 0.82, 7.41]], "Si": [[6.89, 3.84, 1.61], [7.07, 5.19, 4.22], [2.56, 0.51, 6.42], [4.55, 7.34, 8.12]]}}, "density": {"method": "The volume that VASP's r²SCAN+rVV10 gave after the learned potential's quench.", "known_error": "It was 4% from the measured density (root mean square) in 45 oxide glasses and dense films.", "g_per_cm3": 6.46}, "thermal_conductivity": {"method": "Calculated by the harmonic theory of Allen and Feldman, in r²SCAN+rVV10 without spin, by our plane-wave PAW DFT code. That relaxed the cell's atoms again at its volume, to 0.003 eV/Å, and found its force constants by perturbation theory, at 500 eV and Γ. They were interpolated to 4×4×4 wavevectors, with the long-ranged forces of the Born charges. A mode's diffusivity sums its couplings to the others by the heat flux, and we gave that sum's delta function a Gaussian's standard deviation of 1.4 meV, which is four spacings of the lower half of the modes. The modes have Bose–Einstein statistics, and the structure is frozen at every temperature. Anharmonicity, the long free paths of sound waves, any electrons' heat and a film's interfaces are left out.", "known_error": "It usually reads low, and it failed its check on films. For about 55 bulk oxide glasses at room temperature, it gave a median 0.8 of the measured value, and 0.65 to 1.1 for eight in ten. About a quarter of those were measured as diffusivities, which we multiplied by our own heat capacities. For 19 oxide and nitride films the median was 0.8 too, but that range was 0.5 to 1.6, and it predicted the changes between one laboratory's films no better than assuming none. In–Zn and In–Ga–Zn oxides read 0.45 to 0.75, and no oxide of Hf or Zr could be checked. Other temperatures are nearly unchecked, and the cold values can be much lower still, as Si₃N₄'s was at 100 K.", "at_300_k_w_per_m_k": 0.87, "along_x_y_and_z_at_300_k_w_per_m_k": [0.866, 0.875, 0.869], "by_temperature_w_per_m_k": {"100 K": 0.349, "150 K": 0.527, "200 K": 0.673, "250 K": 0.786, "300 K": 0.87, "400 K": 0.981, "500 K": 1.05, "600 K": 1.09}}, "dielectric_response": {"method": "Perturbation theory in r²SCAN+rVV10 by our DFT code, on a shifted 2×2×2 mesh, with the ions' part from the harmonic modes at Γ. One soft mode can dominate that part in a cell.", "known_error": "These weren't themselves checked against measurements. In 356 oxide cells both constants were a median 2% above those of a method in VASP, whose static constant erred by about 25% against measured oxides. That one was 1.6 to 1.8 times too high for five of nine films with much La or Zr, and only 0.4 to 0.6 of the four highest measured constants, those of Nb₂O₅, SrTa₂O₆, LaLuO₃ and a bismuth borate.", "electronic_dielectric_constant": 4.67, "static_dielectric_constant": 15.4, "mean_born_charges_e": {"Al": 2.83, "Hf": 4.63, "N": -2.79, "O": -2.33, "Si": 3.2}}, "run_times": ["r²SCAN+rVV10 relaxation, perturbation theory with a field and Allen–Feldman sums in our DFT code (98 atoms): 703 s on 16 vCPUs (AMD EPYC)."]}